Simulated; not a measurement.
{"formula": "Sr6N3H2I", "space_group": "P-3m1", "property": "Bader charges", "method": {"name": "r²SCAN, with Bader's analysis of the density", "program": "our DFT code", "known_error": "In our tests on over 100 crystals, our DFT code's and VASP's mean charges of an element differed by 0.01 e in the median, and by about 0.3 e at most, in perchlorates, where our DFT code's match a calculation with all the electrons."}, "notes": ["A Bader charge is not an oxidation state: in a salt it's usually smaller, and in an alloy it also counts how the atoms share the space.", "Our own script averages the atoms' charges, and gives any maximum of the density on a bond between two like atoms of a non-metal or metalloid to those atoms.", "The values leave out spin–orbit coupling.", "The remaining notes are on the crystal's structure and ground state.", "The gap in r²SCAN is typically 20 to 30% too narrow, by our tests."], "values": {"mean_charges_e": {"Sr": 1.41, "N": -2.0, "H": -0.81, "I": -0.81}, "mean_basin_volumes_Å3": {"Sr": 20.1, "N": 22.7, "H": 17.7, "I": 42.1}}, "structure": {"cell": {"a": 3.886, "c": 20.344}, "sites": [["Sr", "2c", 0, 0, 0.2403], ["Sr", "2d", "1/3", "2/3", 0.0659], ["Sr", "2d", "1/3", "2/3", 0.6279], ["N", "1a", 0, 0, 0], ["N", "2d", "1/3", "2/3", 0.3063], ["H", "2d", "1/3", "2/3", 0.8469], ["I", "1b", 0, 0, 0.5]], "relaxed_in": "r²SCAN", "starting_structure": "a calculated one, made by putting other elements into a structure from the Materials Project or the Crystallography Open Database and relaxing it with the learned potential PET-OMat"}, "ground_state": {"method": "r²SCAN", "program": "our DFT code", "energy_above_hull_meV_per_atom": 11, "magnetic_order": "none"}, "run_times": {"this_property": ["Our DFT code, r²SCAN single point with Bader charges (12 atoms, 200 k-points): 15 s on 4 vCPUs (AMD EPYC)."]}}